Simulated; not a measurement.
{"material": "amorphous SiO₂/largely crystalline HfO₂ with an oxide layer of 50% Ce and 50% Cs, at 3.6×10¹⁴ cations/cm²", "family": "thinner and thicker dipole layers between amorphous silica and largely crystalline hafnia", "design": {"dopant": "Ce", "codopant": "Cs", "share": 50, "cations": 4}, "added_cations_1e14_per_cm2": {"Ce": 1.81, "Cs": 1.81}, "method": "Learned potentials made this structure. NEP89 quenched the two films, and PET-MAD relaxed them, and then, with every mass set to 25 u, melted the middle of the stack at 5000 K, held it at 3200 K for 4.5 ps, cooled it to 1400 K in 9 ps and then to 100 K, and relaxed it. r²SCAN at 500 eV (PAW, Γ point, dipole correction) then relaxed it for up to 12 steps, towards 0.12 eV/Å. Atoms tagged 0 stayed where the potentials put them, and those tagged 2 moved as one body. The undoped stacks' and crystalline oxides' values were calculated beforehand in the DFT code, with the same PAW files. A threshold shift is the vacuum step of a blank, which is the same stack with a layer of HfO₂, less this stack's. The blank's layer has as many cations as this one. What HSE06 adds to the blank is taken from a blank with eight. No cell was tested for whether bonds still join the silica to the hafnia.", "check_against_measurements": "At this dose the method failed its check. With La, Al and Y, mean shifts from the blank were 0.165 V off, where predicting no shift gives 0.166, though the three came out in the measured order. From the stack with no layer, which wasn't the check's zero, they were 0.05 V off. The measured values were interpolated or scaled from other doses, and the other elements and quantities are unchecked at this one. No measured shift was compared for Ce. No measured shift was compared for Cs.", "limits": "There is no silicon channel, gate metal or fixed charge, and the layer was put at the interface by hand. The potentials have no explicit long-range electrostatics. PET-MAD's energies favour large dipoles more than r²SCAN's do, so it probably exaggerates differences between layers. The slab's free faces can set its gap. The melt's height is fixed by an assumed volume for each oxide, which the added thickness mostly repeats.", "note": "This is one small glass. Its step scatters from glass to glass by 0.6 to 1.2 V, depending on the layer, so only the mean of many is a prediction. A state's shares are as the DFT code divides it among the atoms, and another division would give other shares.", "zero_of_the_shifts": "The blank only adds HfO₂ to HfO₂, which should shift nothing, yet its vacuum step lies 0.21 ± 0.05 V from that of the stack with no layer, for an unknown cause. So the zero of these shifts is unsure by about that much, and those from the blank were mostly more negative than the measured ones.", "threshold_shift_of_all_cells_V": {"mean": -0.886, "standard_error": 0.075, "cells": 119, "mean_from_the_stack_with_no_layer": -0.658}, "r2SCAN": {"vacuum_step_hafnia_less_silica_eV": -0.353, "slab_gap_eV": 1.673, "highest_filled_state_shares": {"O": 0.96, "Si": 0.0, "Hf": 0.04, "Cs": 0.0, "Ce": 0.0}, "lowest_empty_state_shares": {"O": 0.04, "Si": 0.0, "Hf": 0.0, "Cs": 0.0, "Ce": 0.96}, "threshold_shift_V": -0.454, "largest_force_left_eV_per_angstrom": 0.044, "dopants": {"Ce": {"effective_coordination_number": 5.3, "oxygen_bond_angstrom": 2.224, "share_of_its_oxygens_on_Si": 0.17, "share_of_its_oxygens_on_Hf": 0.83}, "Cs": {"effective_coordination_number": 6.52, "oxygen_bond_angstrom": 3.156, "share_of_its_oxygens_on_Si": 0.67, "share_of_its_oxygens_on_Hf": 0.53}}, "Si_O_Si_bridges": 45, "oxygens_on_one_Si": 6, "O_O_bonds": 0}, "HSE06_on_that_structure": {"vacuum_step_hafnia_less_silica_eV": -0.457, "slab_gap_eV": 3.219}, "structure_from_the_learned_potentials": {"cell_angstrom": [10.5, 10.5, 28.0], "elements": "O Si Si O O Si Si O O Si O O Si O O O O O Si O O O O O O O O O Si O O Si O O O Si Si O O O Si O O O Si O O Si O O Si Si Si O Si O O O O Si O O Si Si Si O Si Si O O O O Hf Hf O Hf Hf O O O Hf Hf O O O O O O O O O O Hf O O O Hf Hf Hf O O O O O O Hf O Hf O O O O O O O O O Hf Hf Hf O O O Hf O O O Hf O O Hf Hf Hf O O Hf O O Hf O O Hf O Hf O O Cs O O Cs Ce O Ce", "tags": "100010111110100100110000101010101110111100001000010111000110101000100110121112112212122212122221121221112221121211222221211111121211212222111122111111111", "positions_angstrom": [[10.444, 0.342, 9.573], [2.773, 7.508, 5.961], [5.548, 6.995, 6.765], [3.584, 1.217, 7.706], [2.45, 1.221, 10.026], [3.217, 6.475, 8.472], [0.108, 4.267, 10.076], [1.388, 4.771, 10.948], [4.457, 10.156, 10.034], [4.906, 9.696, 11.567], [8.215, 2.522, 9.068], [2.497, 7.604, 7.561], [0.885, 1.515, 10.166], [8.548, 8.969, 5.803], [0.393, 4.509, 6.54], [1.057, 9.969, 12.446], [6.854, 7.806, 7.277], [10.115, 5.268, 8.903], [3.876, 1.008, 9.307], [4.644, 8.087, 11.733], [9.142, 8.653, 8.374], [6.147, 5.694, 6.004], [2.276, 0.732, 5.574], [8.913, 0.657, 7.34], [0.534, 2.882, 9.368], [10.33, 0.14, 5.196], [0.568, 1.858, 11.733], [8.212, 4.478, 7.247], [0.913, 0.982, 13.076], [4.796, 1.503, 5.424], [9.249, 4.017, 11.006], [2.027, 4.667, 6.494], [2.862, 6.714, 10.002], [9.066, 9.627, 11.632], [4.987, 2.123, 9.695], [0.05, 9.358, 8.794], [5.32, 3.681, 9.481], [4.271, 10.485, 12.8], [6.53, 9.865, 11.762], [2.88, 7.943, 13.743], [6.69, 4.342, 6.704], [7.545, 0.778, 5.08], [4.416, 7.71, 5.809], [2.776, 3.269, 6.084], [7.832, 0.08, 11.154], [5.593, 3.934, 7.847], [2.401, 5.958, 5.526], [9.656, 5.201, 7.355], [9.346, 6.672, 6.744], [7.948, 1.697, 11.529], [8.824, 0.057, 5.808], [2.912, 5.367, 10.902], [0.066, 8.9, 11.706], [0.508, 8.514, 10.145], [1.202, 10.078, 5.901], [2.55, 5.073, 7.982], [4.798, 6.534, 8.126], [0.092, 7.635, 12.712], [4.064, 4.466, 10.154], [6.364, 1.635, 5.837], [6.637, 3.953, 10.457], [6.475, 1.238, 7.419], [7.999, 3.038, 10.586], [3.366, 1.736, 6.191], [7.773, 1.135, 8.403], [0.888, 9.844, 7.492], [4.03, 7.181, 12.963], [8.456, 7.984, 7.069], [6.737, 3.186, 5.592], [5.209, 6.804, 13.977], [7.558, 0.046, 9.554], [1.851, 8.677, 5.308], [4.428, 5.423, 18.478], [4.502, 2.23, 22.494], [9.713, 10.173, 19.378], [5.781, 3.289, 16.519], [0.746, 2.794, 18.769], [2.751, 1.082, 22.918], [8.664, 10.16, 16.825], [6.338, 5.024, 19.199], [2.749, 10.148, 21.391], [6.254, 10.146, 21.389], [7.523, 7.114, 15.38], [4.502, 3.483, 20.912], [4.236, 3.465, 17.875], [6.254, 8.774, 22.859], [9.752, 8.772, 22.87], [8.013, 8.735, 20.908], [5.227, 5.287, 16.513], [2.749, 6.334, 22.92], [5.94, 10.416, 19.269], [4.502, 0.759, 21.104], [9.749, 4.893, 21.395], [8.001, 6.011, 21.1], [6.253, 1.081, 22.917], [2.97, 9.759, 19.203], [8.175, 4.348, 18.424], [4.501, 7.481, 22.491], [1.028, 9.602, 18.767], [0.993, 8.735, 20.908], [8.004, 3.485, 20.911], [0.923, 3.938, 17.231], [6.422, 2.314, 18.25], [2.491, 5.377, 19.07], [1.001, 0.762, 21.102], [2.748, 4.894, 21.398], [4.5, 6.008, 21.105], [0.732, 5.878, 17.833], [2.504, 2.034, 19.304], [6.253, 3.523, 22.866], [10.059, 4.713, 19.292], [8.004, 0.762, 21.099], [0.418, 7.983, 17.926], [1.09, 6.357, 15.87], [1.0, 3.484, 20.915], [2.747, 8.774, 22.859], [6.251, 6.333, 22.918], [8.004, 2.229, 22.493], [6.251, 4.895, 21.394], [5.621, 7.194, 15.903], [4.502, 8.733, 20.908], [0.747, 0.77, 17.555], [9.199, 2.465, 18.562], [4.384, 1.745, 18.978], [4.75, 9.065, 15.924], [9.817, 8.628, 15.286], [9.057, 6.099, 17.561], [8.003, 7.481, 22.49], [6.687, 8.315, 17.55], [9.747, 3.521, 22.869], [1.09, 7.849, 14.585], [10.419, 0.019, 15.826], [0.998, 7.482, 22.492], [7.693, 3.873, 16.567], [9.748, 6.329, 22.92], [9.752, 10.143, 21.393], [9.751, 1.078, 22.92], [0.999, 6.01, 21.104], [4.756, 9.242, 18.029], [5.168, 2.065, 15.131], [10.17, 1.053, 14.148], [8.55, 7.936, 16.807], [2.751, 3.524, 22.87], [1.0, 2.228, 22.497], [3.418, 5.774, 12.36], [1.679, 9.599, 15.489], [7.61, 6.842, 12.256], [4.218, 0.627, 17.348], [4.259, 7.285, 17.79], [9.99, 4.102, 14.546], [7.945, 0.714, 18.559], [2.178, 1.478, 13.922], [3.84, 0.386, 14.886]]}, "structure_after_r2SCAN": {"cell_angstrom": [10.5, 10.5, 28.0], "elements": "O Si Si O O Si Si O O Si O O Si O O O O O Si O O O O O O O O O Si O O Si O O O Si Si O O O Si O O O Si O O Si O O Si Si Si O Si O O O O Si O O Si Si Si O Si Si O O O O Hf Hf O Hf Hf O O O Hf Hf O O O O O O O O O O Hf O O O Hf Hf Hf O O O O O O Hf O Hf O O O O O O O O O Hf Hf Hf O O O Hf O O O Hf O O Hf Hf Hf O O Hf O O Hf O O Hf O Hf O O Cs O O Cs Ce O Ce", "tags": "100010111110100100110000101010101110111100001000010111000110101000100110121112112212122212122221121221112221121211222221211111121211212222111122111111111", "positions_angstrom": [[10.415, 0.345, 9.53], [2.773, 7.508, 5.961], [5.548, 6.995, 6.765], [3.584, 1.217, 7.706], [2.428, 1.23, 9.993], [3.217, 6.475, 8.472], [0.086, 4.227, 10.044], [1.365, 4.703, 10.924], [4.427, 10.124, 9.935], [4.81, 9.69, 11.492], [8.208, 2.518, 9.063], [2.497, 7.604, 7.561], [0.861, 1.53, 10.069], [8.548, 8.969, 5.803], [0.393, 4.509, 6.54], [0.936, 10.016, 12.387], [6.854, 7.806, 7.277], [10.115, 5.268, 8.903], [3.861, 1.006, 9.295], [4.52, 8.088, 11.616], [9.142, 8.653, 8.374], [6.147, 5.694, 6.004], [2.276, 0.732, 5.574], [8.913, 0.657, 7.34], [0.51, 2.884, 9.25], [10.33, 0.14, 5.196], [0.479, 1.91, 11.6], [8.212, 4.478, 7.247], [0.767, 1.052, 12.954], [4.796, 1.503, 5.424], [9.232, 3.984, 10.978], [2.027, 4.667, 6.494], [2.812, 6.673, 9.99], [8.979, 9.614, 11.557], [4.982, 2.104, 9.694], [0.05, 9.358, 8.794], [5.306, 3.664, 9.474], [4.108, 10.515, 12.651], [6.431, 9.863, 11.737], [2.693, 7.935, 13.581], [6.69, 4.342, 6.704], [7.545, 0.778, 5.08], [4.416, 7.71, 5.809], [2.776, 3.269, 6.084], [7.737, 0.071, 11.135], [5.593, 3.934, 7.847], [2.401, 5.958, 5.526], [9.656, 5.201, 7.355], [9.346, 6.672, 6.744], [7.863, 1.686, 11.512], [8.824, 0.057, 5.808], [2.878, 5.313, 10.873], [-0.018, 8.913, 11.653], [0.51, 8.522, 10.126], [1.202, 10.078, 5.901], [2.55, 5.073, 7.982], [4.798, 6.534, 8.126], [-0.028, 7.638, 12.628], [4.037, 4.438, 10.113], [6.364, 1.635, 5.837], [6.617, 3.95, 10.445], [6.475, 1.238, 7.419], [7.966, 3.026, 10.578], [3.366, 1.736, 6.191], [7.773, 1.135, 8.403], [0.888, 9.844, 7.492], [3.895, 7.205, 12.855], [8.456, 7.984, 7.069], [6.737, 3.186, 5.592], [5.091, 6.91, 13.859], [7.508, 0.042, 9.53], [1.851, 8.677, 5.308], [4.123, 5.519, 18.249], [4.169, 2.363, 22.225], [9.373, 10.247, 19.108], [5.509, 3.433, 16.272], [0.431, 2.853, 18.534], [2.418, 1.214, 22.649], [8.378, 10.286, 16.533], [6.023, 5.136, 18.942], [2.416, 10.28, 21.122], [5.922, 10.279, 21.12], [7.323, 7.224, 15.217], [4.169, 3.616, 20.643], [3.938, 3.576, 17.62], [5.921, 8.906, 22.59], [9.419, 8.905, 22.601], [7.68, 8.868, 20.638], [4.934, 5.414, 16.299], [2.417, 6.467, 22.65], [5.622, 10.566, 19.024], [4.169, 0.891, 20.834], [9.416, 5.025, 21.126], [7.668, 6.144, 20.83], [5.92, 1.214, 22.648], [2.649, 9.861, 18.924], [7.859, 4.426, 18.206], [4.168, 7.613, 22.222], [0.704, 9.678, 18.539], [0.661, 8.867, 20.638], [7.671, 3.618, 20.641], [0.621, 4.01, 17.014], [6.142, 2.447, 18.001], [2.181, 5.486, 18.844], [0.668, 0.894, 20.833], [2.415, 5.026, 21.128], [4.167, 6.141, 20.835], [0.422, 5.938, 17.654], [2.206, 2.116, 19.062], [5.92, 3.655, 22.596], [9.744, 4.785, 19.052], [7.671, 0.894, 20.83], [0.083, 8.063, 17.709], [0.89, 6.419, 15.722], [0.668, 3.616, 20.646], [2.414, 8.906, 22.59], [5.919, 6.466, 22.649], [7.671, 2.361, 22.224], [5.919, 5.027, 21.125], [5.427, 7.317, 15.776], [4.17, 8.866, 20.638], [0.415, 0.886, 17.357], [8.875, 2.547, 18.334], [4.085, 1.887, 18.744], [4.504, 9.156, 15.743], [9.625, 8.7, 15.103], [8.764, 6.182, 17.359], [7.67, 7.613, 22.221], [6.464, 8.454, 17.378], [9.414, 3.653, 22.6], [0.932, 7.924, 14.49], [10.178, 0.098, 15.618], [0.665, 7.614, 22.223], [7.418, 3.989, 16.327], [9.416, 6.462, 22.65], [9.419, 10.275, 21.124], [9.418, 1.21, 22.651], [0.666, 6.142, 20.834], [4.451, 9.355, 17.843], [5.003, 2.178, 14.881], [9.974, 1.142, 13.948], [8.33, 8.047, 16.634], [2.418, 3.656, 22.601], [0.668, 2.36, 22.228], [3.386, 5.734, 12.319], [1.473, 9.694, 15.375], [7.495, 6.85, 12.228], [3.947, 0.749, 17.103], [4.016, 7.397, 17.604], [9.829, 4.194, 14.35], [7.631, 0.809, 18.27], [2.007, 1.591, 13.798], [3.659, 0.493, 14.746]]}, "run_times": ["melt and quench of 2 cells with the learned potential PET-MAD, 64 runs (153 atoms): 3,071 to 5,132 s each on 4 vCPUs (AMD EPYC, Intel Xeon).", "r²SCAN relaxation, 125 runs (153 atoms): 310 to 4,930 s each on 16 vCPUs (AMD EPYC, Intel Xeon).", "HSE06 single point, 4 runs (153 atoms): 398 to 984 s each on 16 vCPUs (AMD EPYC, Intel Xeon).", "r²SCAN relaxation, with no result as it passed its time limit: 21,604 s on 16 vCPUs (AMD EPYC)."]}